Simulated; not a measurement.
{"formula": "Ca2CuAuP2", "space_group": "P-6m2", "property": "orbital make-up of the electronic states", "method": {"name": "r²SCAN, with Löwdin's projections of the states", "program": "our DFT code", "known_error": "In our tests on 61 crystals, our DFT code and VASP agreed within 0.05 eV on a centre and 1 point on a share nine times in ten, but another choice of orbitals often changes a share by 10 to 60% of itself, and typically moves a centre by 0.1 eV, or by 0.3 for an early metal's d and 0.7 for a metal's p."}, "notes": ["Our DFT code projects the states on free atoms' orbitals, made orthogonal by Löwdin's method, and our own script averages over energy, so counts and shares are approximate.", "A shell's centre is the mean energy of the middle 80% of its filled states, over all its element's atoms, and its marks are the means around their 10% and 90% points. Its count includes its share of the bonds, so a formally empty shell has one too.", "Energies are from the Fermi level, and states are counted down to −12 eV, or −17 for P 3p. A shell may have gaps between its marks, so its centre is a mean and needn't be a level. Weight in a distant band can pull a mark far out, and the centre too.", "Densities of states are of both spins, and are converged to about 5%, except beside narrow peaks and in dips. Those at the Fermi level are averaged over about 0.1 eV, so beside a steep edge they take in its tail.", "The rest of the states lies in shells that aren't named, such as most elements' outer s, or in no orbital, as between the atoms. Most metals' empty p shells aren't projected on, so their neighbours' counts and shares take in part of that weight.", "The empty d shell of Ca is projected on for the shares, and not for the counts.", "The d shell of Ca is wide enough to take in part of the neighbours' states, so its weight at the Fermi level can be too high.", "These states are calculated without spin–orbit coupling, which would split Au 5d."], "values": {"filled_shells": {"Cu 3d": {"electrons_per_atom": 9.8, "centre_eV": -3.85, "lower_mark_eV": -4.8, "upper_mark_eV": -2.7}, "Au 5d": {"electrons_per_atom": 9.5, "centre_eV": -6.17, "lower_mark_eV": -7.5, "upper_mark_eV": -4.0}, "P 3p": {"electrons_per_atom": 4.6, "centre_eV": -3.9, "lower_mark_eV": -7.1, "upper_mark_eV": -1.8}}, "states_at_the_fermi_level_per_eV_per_atom": 0.097, "mean_states_per_eV_per_atom_in_ranges_from_the_fermi_level": {"−1.5 to 0 eV": 0.086, "−0.3 to 0 eV": 0.037, "0 to 0.3 eV": 0.35, "0 to 1.5 eV": 0.42}, "shares_at_the_fermi_level_percent": {"Ca 3d": 56, "P 3p": 10, "Au 5d": 2, "Cu 3d": 1, "the rest": 30}, "states_at_the_fermi_level_per_eV_per_atom_of_its_element": {"Ca 3d": 0.16, "Cu 3d": 0.005, "Au 5d": 0.014, "P 3p": 0.03}}, "structure": {"cell": {"a": 4.152, "c": 7.914}, "sites": [["Ca", "2g", 0, 0, 0.2454], ["Cu", "1c", "1/3", "2/3", 0], ["Au", "1f", "2/3", "1/3", 0.5], ["P", "1d", "1/3", "2/3", 0.5], ["P", "1e", "2/3", "1/3", 0]], "relaxed_in": "r²SCAN", "starting_structure": "a calculated one from the Open Quantum Materials Database"}, "ground_state": {"method": "r²SCAN", "program": "our DFT code", "energy_above_hull_meV_per_atom": 28, "magnetic_order": "none"}, "notes_on_the_results": {"notes": ["Within 1.5 eV of the Fermi level the density of states, per eV and atom and averaged over about 0.1 eV, is highest (0.58) at +0.45 eV. It stays above half of that from +0.12 to +1.28 eV. Within 1.5 eV of the Fermi level it is lowest (0.035) at −0.20 eV."]}, "run_times": {"this_property": ["Our DFT code, r²SCAN single point with density of states, 2 runs (6 atoms, 500 k-points, 2,916-point k-mesh for the density of states): 41 s each on 4 vCPUs (AMD EPYC).", "Of these, the runs added for the analysis of the shells (methods run: r²SCAN) used 2.7 vCPU-minutes.", "Of these, the runs added for the analysis of the Fermi level (methods run: r²SCAN) used 2.7 vCPU-minutes.", "A calculation may also rest on runs that weren't added for it."]}}